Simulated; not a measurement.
{"material": "amorphous Al₆₁Si₃₉ oxide", "family": "silicate glasses and oxynitrides", "design": {"base": "Si", "second": "Al", "second_percent": 61, "third": null, "third_percent": 0, "fourth": null, "fourth_percent": 0, "nitrogen": 0}, "nominal_atomic_percent": {"Al": 22.63, "O": 62.89, "Si": 14.47}, "method": "One cell of this glass, which learned potentials quenched from the melt and DFT then relaxed. One cell's values scatter about the glass's. Springs kept the hot anions from pairing. So fast a quench leaves more disorder than a real glass has, and the composition may really crystallise or unmix. VASP then calculated the cells in r²SCAN+rVV10 at one k-point, without spin. A cell counts as relaxed if no force is over 0.15 eV/Å. A learned potential proposes how the ions follow a strain or a field, and directions in which it slides are pinned. That can leave one cell's modulus a fifth too high. The moduli are Voigt's averages, an upper bound. Neighbours are counted within 1.32 times the cation's usual distance to its three nearest anions, and their means are over the cations. The mean bond length averages each kind of bond's median. The formation energy is from the elements' crystals and molecules, whose runs had their own cutoff and k-meshes, with no correction. The electrons' responses are plain r²SCAN's. The spectrum is of independent electrons on a finer mesh, with the empty bands raised by HSE06's shift. Tauc's line is fitted where α is 30,000 to 200,000 per cm, and no gap is given where it ends well below the cells' lowest transitions. The index is at 633 nm, from ε∞ in a finite field, with that spectrum's dispersion.", "check_against_measurements": {"summary": "Against measurements on dense films and bulk glasses of oxides and oxynitrides, this method's mean error, and its root-mean-square error in a change, were: density 1% low and 5% (45 cases); Young's modulus 18% low and 21% (29 cases); index 1% high and 3% (34 cases); dielectric constant κ 3% low and 37% (76 cases); Tauc gap 13% low and 23% (31 cases, and 1 with no value). Over amorphous materials of all sorts, they were 1% high and 2% for 50 bond lengths, and 1% high and 13% for 53 coordination numbers. No formation energy or thermal conductivity was compared.", "properties": {"density": {"bar": "met", "least_change_taken_as_resolved": "12%"}, "Young's modulus": {"bar": "missed, with an error in a change of 21% (23% among films), against a bar of 11% and 64% for predicting no change", "least_change_taken_as_resolved": "26%"}, "refractive index": {"bar": "missed, with an error in a change of 4.1% among films, against a bar of 3.5% and 19% for predicting no change", "least_change_taken_as_resolved": "7%"}, "dielectric constant κ": {"bar": "missed, with an error in a change of 37% (45% among films), against a bar of 15% and 90% for predicting no change", "least_change_taken_as_resolved": "57%"}, "Tauc gap": {"bar": "missed, with an error in a change of 23%, against a bar of 9% and 39% for predicting no change", "least_change_taken_as_resolved": "26%"}, "mean bond length": {"bar": "missed, with an error in a change of 2.7% among films, against a bar of 2% and 22% for predicting no change", "least_change_taken_as_resolved": "4%"}, "mean coordination number": {"bar": "missed, with an error in a change of 13% (15% among films), against a bar of 10% and 69% for predicting no change", "least_change_taken_as_resolved": "17%"}}}, "atoms_in_the_cell": {"Al": 22, "O": 61, "Si": 14}, "density_g_per_cm3": 2.755, "youngs_modulus_gpa": 118.831, "mean_coordination": 4.278, "mean_bond_length_angstrom": 1.745, "formation_energy_ev_per_atom": -3.062, "static_dielectric_constant": 6.186, "refractive_index": 1.591, "tauc_gap_ev": 5.854, "bulk_modulus_gpa": 80.43, "shear_modulus_gpa": 47.39, "electronic_dielectric_constant": 2.5, "hse06_gap_between_levels_at_gamma_ev": 5.567, "failures": [], "structure_from_the_learned_potential": {"cubic_cell_side_angstrom": 10.633, "positions_angstrom": {"Al": [[0.791, 3.415, 9.909], [10.364, 7.858, 7.901], [6.848, 0.361, 6.427], [0.27, 9.501, 2.968], [8.014, 9.713, 9.262], [0.637, 7.006, 3.922], [6.218, 7.69, 9.46], [9.357, 9.241, 5.333], [9.203, 2.007, 10.114], [7.003, 1.114, 0.892], [1.139, 6.564, 1.176], [3.035, 5.312, 10.317], [5.711, 3.034, 7.107], [7.952, 6.303, 3.939], [4.328, 7.409, 1.609], [3.464, 3.134, 3.663], [6.565, 8.227, 5.053], [3.787, 0.756, 5.833], [5.832, 3.433, 10.312], [3.777, 1.885, 10.306], [8.186, 4.37, 1.438], [1.419, 9.767, 6.108]], "O": [[1.65, 2.97, 2.561], [9.746, 4.22, 6.739], [9.886, 9.473, 8.753], [8.067, 0.104, 7.712], [10.344, 10.556, 6.331], [5.066, 6.248, 2.71], [7.973, 2.688, 0.654], [4.832, 3.583, 2.724], [7.038, 10.499, 2.134], [5.476, 1.809, 0.403], [4.028, 0.563, 9.17], [5.343, 7.507, 0.235], [3.417, 6.56, 6.604], [1.011, 5.556, 2.764], [6.324, 3.047, 8.73], [0.728, 0.404, 2.403], [7.137, 6.599, 5.551], [1.472, 8.322, 7.365], [0.835, 7.972, 2.384], [4.055, 3.825, 10.243], [9.739, 3.879, 2.073], [6.173, 9.499, 9.059], [2.914, 6.556, 0.979], [5.123, 10.514, 6.849], [9.198, 9.74, 3.556], [5.975, 6.994, 7.902], [0.225, 2.109, 0.403], [9.731, 3.829, 9.385], [3.584, 1.62, 4.391], [7.865, 5.338, 7.996], [8.515, 5.991, 0.864], [3.829, 8.761, 2.642], [1.094, 5.732, 5.597], [1.532, 3.325, 6.659], [2.943, 9.763, 5.13], [2.116, 2.542, 9.031], [7.476, 9.665, 5.447], [0.526, 8.898, 4.719], [9.315, 8.062, 6.569], [7.294, 4.89, 3.089], [0.098, 3.624, 4.446], [8.194, 0.462, 10.341], [6.356, 4.599, 0.889], [3.979, 2.361, 7.017], [10.355, 6.187, 8.345], [10.61, 7.313, 0.034], [4.904, 8.258, 5.049], [2.723, 1.364, 0.909], [3.193, 4.545, 4.668], [2.194, 0.697, 6.865], [1.398, 4.788, 0.113], [6.547, 1.959, 6.032], [9.582, 6.656, 4.05], [2.743, 6.398, 8.994], [2.564, 7.207, 4.318], [3.833, 8.707, 8.252], [8.03, 7.934, 9.726], [7.245, 7.992, 3.389], [10.082, 1.502, 8.602], [8.788, 8.636, 1.357], [5.738, 4.664, 6.519]], "Si": [[4.74, 10.027, 8.403], [9.044, 7.378, 0.343], [2.415, 2.246, 7.462], [9.719, 0.195, 7.809], [0.446, 4.212, 5.878], [7.952, 9.266, 2.575], [2.886, 7.465, 7.851], [5.735, 4.849, 2.411], [3.603, 8.555, 4.199], [2.744, 5.894, 5.326], [1.323, 1.612, 1.57], [9.402, 4.926, 8.161], [0.403, 4.056, 2.922], [6.659, 5.849, 7.012]]}}, "structure_relaxed_by_dft": {"cubic_cell_side_angstrom": 10.576, "positions_angstrom": {"Al": [[0.78, 3.399, 9.865], [10.308, 7.811, 7.909], [6.822, 0.372, 6.371], [0.27, 9.44, 2.969], [7.978, 9.672, 9.206], [0.637, 6.965, 3.911], [6.197, 7.656, 9.396], [9.306, 9.162, 5.32], [9.149, 1.997, 10.068], [6.954, 1.11, 0.905], [1.14, 6.536, 1.162], [3.025, 5.273, 10.271], [5.682, 3.013, 7.047], [7.902, 6.255, 3.899], [4.319, 7.385, 1.604], [3.415, 3.102, 3.597], [6.526, 8.167, 5.04], [3.759, 0.753, 5.785], [5.818, 3.405, 10.243], [3.748, 1.879, 10.248], [8.144, 4.346, 1.429], [1.407, 9.705, 6.084]], "O": [[1.668, 2.956, 2.543], [9.647, 4.185, 6.693], [9.85, 9.444, 8.721], [8.027, 0.129, 7.667], [10.292, 10.503, 6.28], [5.046, 6.226, 2.712], [7.912, 2.679, 0.654], [4.785, 3.555, 2.663], [6.981, 10.462, 2.161], [5.44, 1.795, 0.391], [3.996, 0.573, 9.102], [5.347, 7.489, 0.244], [3.404, 6.516, 6.564], [1.011, 5.526, 2.75], [6.312, 3.006, 8.662], [0.713, 0.409, 2.434], [7.102, 6.54, 5.511], [1.459, 8.27, 7.336], [0.827, 7.927, 2.363], [4.04, 3.8, 10.182], [9.686, 3.836, 2.063], [6.15, 9.458, 9.008], [2.917, 6.519, 0.982], [5.1, 10.462, 6.794], [9.149, 9.676, 3.554], [5.937, 6.999, 7.828], [0.222, 2.089, 0.412], [9.656, 3.807, 9.356], [3.559, 1.597, 4.334], [7.796, 5.324, 7.981], [8.503, 5.964, 0.869], [3.825, 8.743, 2.618], [1.078, 5.708, 5.558], [1.51, 3.336, 6.674], [2.918, 9.711, 5.103], [2.117, 2.525, 9.014], [7.439, 9.602, 5.42], [0.522, 8.811, 4.71], [9.244, 8.015, 6.585], [7.252, 4.832, 3.067], [0.113, 3.577, 4.429], [8.154, 0.457, 10.306], [6.322, 4.605, 0.855], [3.958, 2.352, 6.96], [10.32, 6.125, 8.298], [0.001, 7.307, 0.0], [4.869, 8.191, 5.031], [2.716, 1.318, 0.91], [3.169, 4.498, 4.624], [2.175, 0.693, 6.833], [1.382, 4.77, 0.13], [6.521, 1.964, 5.95], [9.524, 6.62, 4.032], [2.731, 6.343, 8.946], [2.554, 7.163, 4.278], [3.813, 8.66, 8.211], [8.004, 7.889, 9.649], [7.198, 7.938, 3.37], [10.045, 1.519, 8.556], [8.732, 8.611, 1.339], [5.665, 4.649, 6.492]], "Si": [[4.719, 9.979, 8.349], [9.011, 7.354, 0.333], [2.404, 2.235, 7.439], [9.682, 0.212, 7.761], [0.425, 4.194, 5.859], [7.9, 9.222, 2.572], [2.87, 7.417, 7.81], [5.696, 4.821, 2.383], [3.584, 8.512, 4.169], [2.737, 5.85, 5.284], [1.321, 1.586, 1.57], [9.331, 4.892, 8.125], [0.407, 4.028, 2.908], [6.609, 5.823, 6.967]]}}, "run_times": ["melt and quench on the learned potential PET-MAD-S 1.6, 6 runs (97 atoms): 4,345 to 4,601 s each on 4 vCPUs (Intel Xeon).", "r²SCAN+rVV10 relaxation in VASP, 6 runs (97 atoms): 208 to 385 s each on 16 vCPUs (AMD EPYC, Intel Xeon).", "r²SCAN response to a field in VASP, 4 runs (97 atoms): 440 to 895 s each on 16 vCPUs (AMD EPYC, Intel Xeon).", "r²SCAN response to a field in VASP (again, by damped steps, as the Born charges had missed their sum rule) (97 atoms): 860 s on 16 vCPUs (AMD EPYC).", "r²SCAN+rVV10 force constants in VASP, 4 runs (97 atoms): 402 to 778 s each on 16 vCPUs (AMD EPYC).", "r²SCAN+rVV10 elastic constants in VASP, 6 runs (97 atoms): 532 to 1,003 s each on 16 vCPUs (AMD EPYC, Intel Xeon).", "HSE06 levels in VASP, 4 runs (97 atoms): 113 to 184 s each on 16 vCPUs (AMD EPYC, Intel Xeon).", "r²SCAN optical spectrum in VASP, 4 runs (97 atoms): 339 to 638 s each on 16 vCPUs (AMD EPYC)."]}